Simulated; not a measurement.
{"formula": "SrPb2GeTe4", "space_group": "P2/m", "property": "spin–orbit splittings at the band edges", "method": {"name": "r²SCAN with spin–orbit coupling", "program": "dft", "known_error": "In our tests on 11 semiconductors with no atom heavier than tellurium, r²SCAN's split-off energies were typically 5% under the measured ones (in Carrier and Wei, arXiv:cond-mat/0403409), while its gaps are usually too narrow, and its spin splittings have had only one test against measurement (Sakano et al., arXiv:1205.3005)."}, "notes": ["The bands, and so the gap, were made self-consistent with spin–orbit coupling, with no atom moved.", "The crystal has an inversion, which with time reversal keeps every level twofold, so no band's spins are split.", "Coordinates of k are in the reciprocal axes of the conventional cell.", "The remaining notes are on the crystal's structure and ground state.", "The ground state's two gaps alone don't show whether spin–orbit coupling has inverted the bands.", "Without spin–orbit coupling, the gap in r²SCAN+rVV10 of a compound of Pb, Bi or Po can be far wider than the real one, as it is in PbTe and Bi₂Te₃.", "With spin–orbit coupling a gap in r²SCAN+rVV10 is usually too narrow, unless the bands are inverted, so it needn't be nearer the real one than the gap without."], "caution": "Some of these results are doubtful; see the notes after them.", "values": {"r²SCAN_gap_without_the_coupling_eV": 0.85, "r²SCAN_gap_with_the_coupling_eV": 0.19, "valence_top_at": "zone-boundary point k = (0.5, 0, 0)", "conduction_bottom_at": "zone-boundary point k = (0.5, 0.5, −0.5)", "valence_spin_splitting_meV": 0, "valence_spin_splitting_coefficient_α_eV_Å": 0, "conduction_split_off_energy_eV": 0.91, "conduction_spin_splitting_meV": 0, "conduction_spin_splitting_coefficient_α_eV_Å": 0}, "structure": {"cell": {"a": 7.857, "b": 4.526, "c": 7.897, "beta": 109.34}, "sites": [["Sr", "1a", 0, 0, 0], ["Pb", "1e", 0.5, 0.5, 0], ["Pb", "1g", 0.5, 0, 0.5], ["Ge", "1f", 0, 0.5, 0.5], ["Te", "2m", 0.2348, 0, 0.7308], ["Te", "2n", 0.2442, 0.5, 0.2625]], "relaxed_in": "r²SCAN+rVV10", "starting_structure": "a calculated one from the Alexandria database"}, "ground_state": {"method": "r²SCAN+rVV10", "program": "dft", "energy_above_hull_meV_per_atom": 73, "magnetic_order": "none"}, "notes_on_the_results": {"notes": ["In so narrow a gap the coupling may have inverted the bands, which this calculation doesn't check.", "Without the coupling, the valence edge at the zone-boundary point k = (0.5, 0, 0) has three levels within 802 meV. With it, the second pair of levels there lies 642 meV lower than the first, and the third 1.21 eV lower. The closest fit to one threefold level has a split-off energy of 701 meV. That doesn't count as a value, since levels so far apart may be unrelated, and fit by chance.", "Without the coupling, the conduction edge at the zone-boundary point k = (0.5, 0.5, −0.5) has three levels within 159 meV. With it, the second pair of levels there lies 861 meV higher than the first, and the third 982 meV higher. That fits one threefold level which the crystal field has split, with a split-off energy of 914 meV, though the levels' orbitals weren't examined."]}, "run_times": {"this_property": ["r²SCAN single point, 2 runs (8 atoms): 3 s (32 k-points) and 7 s (128 k-points) on 4 vCPUs (AMD EPYC).", "r²SCAN single point with band energies (8 atoms, 96 k-points, bands at 162 k-points): 7 s on 16 vCPUs (AMD EPYC).", "r²SCAN single point with band energies (8 atoms, 96 k-points, bands at 62 k-points): 11 s on 4 vCPUs (AMD EPYC).", "r²SCAN+SOC single point with band energies (8 atoms, 54 k-points, with a search for the band edges over many further k-points): 17 s on 16 vCPUs (Intel Xeon).", "Together these used 7.8 vCPU-minutes."]}}